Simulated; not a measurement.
{"formula": "Na5InI6", "space_group": "C2/m", "property": "relaxed structure and formation energy", "method": {"name": "r²SCAN+rVV10", "program": "our DFT code"}, "notes": ["A learned potential took the relaxation's first steps, and DFT finished it. No distortion of lower symmetry was looked for, except any that an order of spins or orbitals brings, so the crystal may be unstable against one.", "The values with spin–orbit coupling rest on a further run, with no atom moved. All the others leave it out. In our tests on six compounds, our DFT code and VASP differed by 0.01 eV per atom on average in the coupling's effect on the formation energy.", "The hull is built from a list of measured and predicted phases of these elements, in the same method. Most of those were relaxed by a learned potential and then loosely by DFT, which in a few left the potential's cell as it was.", "A label such as Na1 counts that element's sites, in the structure's order.", "The formation energy is relative to bcc Na, fcc In and solid I₂.", "Our list of phases has no other structure of this formula, so none was compared.", "The gap of a halide in r²SCAN+rVV10 is typically 25 to 35% too narrow, by our tests."], "structure": {"cell": {"a": 7.974, "b": 13.802, "c": 7.952, "beta": 109.59}, "sites": [["Na", "2a", 0, 0, 0], ["Na", "4g", 0, 0.3382, 0], ["Na", "4h", 0, 0.1681, 0.5], ["In", "2d", 0, 0.5, 0.5], ["I", "4i", 0.238, 0, 0.7589], ["I", "8j", 0.2394, 0.1743, 0.2426]], "relaxed_in": "r²SCAN+rVV10", "before_relaxation": {"source": "a calculated one from the Alexandria database", "space_group": "C2/m", "cell": {"a": 8.13, "b": 14.076, "c": 8.112, "beta": 109.61}, "sites": [["Na", "2a", 0, 0, 0], ["Na", "4g", 0, 0.3369, 0], ["Na", "4h", 0, 0.1683, 0.5], ["In", "2d", 0, 0.5, 0.5], ["I", "4i", 0.2392, 0, 0.7596], ["I", "8j", 0.2398, 0.174, 0.2437]]}}, "values": {"formation_energy_eV_per_atom": -1.291, "energy_above_hull_meV_per_atom": 22, "cohesive_energy_eV_per_atom": 2.71, "band_gap_eV": 3.31, "gap_is_direct": false, "least_direct_gap_eV": 3.39, "density_g_per_cm3": 3.99, "volume_Å3_per_atom": 34.35, "magnetic_order": "none", "formation_energy_with_spin_orbit_eV_per_atom": -1.276, "band_gap_with_spin_orbit_eV": 3.26, "least_direct_gap_with_spin_orbit_eV": 3.32, "dimensions_of_bonding": 3, "is_polar": false, "nearest_neighbours_Å": {"Na–I": 3.12, "In–I": 3.38}, "neighbours": {"Na1": "6 I (2 at 3.12 and 4 at 3.27 Å) [NaI₆ octahedron, angles 85 to 95°]", "Na2": "6 I (2 at 3.16, 2 at 3.22 and 2 at 3.28 Å) [NaI₆ octahedron, angles 87 to 96°]", "Na3": "6 I (2 at 3.22, 2 at 3.23 and 2 at 3.26 Å) [NaI₆ octahedron, angles 88 to 95°]", "In": "6 I (4 at 3.38 and 2 at 3.39 Å) [InI₆ octahedron]", "I1": "5 Na (1 at 3.12, 2 at 3.22 and 2 at 3.26 Å) and 1 In at 3.39 Å", "I2": "5 Na at 3.16 to 3.28 Å and 1 In at 3.38 Å"}, "lowest_mixture_of_other_formulas": [{"formula": "NaI", "space_group": "Fm-3m", "share_of_atoms": 0.833, "formation_energy_eV_per_atom": -1.472, "structure_is_from": "the Materials Project"}, {"formula": "InI", "space_group": "Cmcm", "share_of_atoms": 0.167, "formation_energy_eV_per_atom": -0.522, "structure_is_from": "the Materials Project"}], "energy_above_that_mixture_meV_per_atom": 22}, "notes_on_the_results": {"notes": ["Through their 6 I, Na1 and Na2 each share edges with 10 Na and 2 In, and corners with 4 Na (Na–I–Na 175°) and 2 In. Through its 6 I, Na3 shares edges with 9 Na and 3 In, and corners with 6 Na (Na–I–Na 175°). Through its 6 I, In shares edges with 12 Na, and corners with 6 Na.", "The relaxed crystal is itself among the listed phases, one from Alexandria.", "No moments survive from a start with parallel spins.", "The band gap is indirect, from a point near k = (0.22, 0, 0.28) to a point near k = (0, 0, 0.2). At their nearest, the two edges' k-points lie 0.22 Å⁻¹ apart. The least direct gap lies at the zone-boundary point k = (0, 0, 0.5). Here k is in the reciprocal axes of the conventional cell."], "on_the_method": {"known_error": "On compounds with a large volume per atom in our tests, it missed measured formation enthalpies by 0.06 eV per atom and volumes by 1.7% on average. Its competing phases and elements may have used any of our builds. Put on one zero, their energies agreed within 0.13 meV per atom in nine of ten, but about one magnetic run in fifty ended in another state."}}, "run_times": {"relaxation_and_ground_state": ["The learned potential PET-MAD, first guess at the structure, which DFT may not use (12 atoms): 13 s on 4 vCPUs (AMD EPYC).", "Our DFT code, r²SCAN+rVV10 single point, 2 runs (12 atoms, 3×3×3 k-mesh): 18 s and 30 s (spin-polarised) on 4 vCPUs (Intel Xeon).", "Our DFT code, r²SCAN+rVV10 relaxation, 2 runs (12 atoms): 11 s (3×3×3 k-mesh, 4 steps) and 12 s (96 k-points, 2 steps) on 16 vCPUs.", "Our DFT code, r²SCAN+rVV10 single point with band energies, 2 runs (12 atoms, 3×3×3 k-mesh): 18 s (bands at 66 k-points) and 19 s (bands at 82 k-points) on 16 vCPUs (Intel Xeon).", "Our DFT code, r²SCAN+rVV10+SOC single point with band energies (12 atoms, 3×3×3 k-mesh, bands at 12 k-points): 19 s on 16 vCPUs (Intel Xeon).", "Together these used 25 vCPU-minutes."]}}